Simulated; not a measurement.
{"formula": "Cu2CdSnSe4", "space_group": "I-42m", "property": "electric field gradients and quadrupole couplings", "method": {"name": "r²SCAN", "program": "dft", "known_error": "In our tests on 74 crystals, 83 quadrupole couplings of various elements lay typically 10% from the measured ones, and within 25% four times in five, though small ones can be far off."}, "notes": ["The gradients are for atoms at rest. Vzz is the tensor's principal value of largest size. A coupling is the size of eQVzz/h, for the isotope's tabulated quadrupole moment Q (Stone, IAEA, INDC(NDS)-0833, 2021).", "Spin–orbit coupling is left out, which can move the gradients at and beside Sn. In our tests it moved some heavy elements' by next to nothing, and Bi's in Bi₂Se₃ by over half.", "The remaining notes are on the crystal's structure and ground state.", "r²SCAN puts Cu's and Ag's filled d levels too high, so such a compound's gap is typically 0.6 to 1.1 eV too narrow, and can close."], "caution": "Some of these results are doubtful; see the notes after them.", "values": {"sites": {"Cu": {"Vzz_1e21_V_per_m2": -0.51, "asymmetry": 0.0, "Vzz_axis": "along c", "isotope": "63Cu", "quadrupole_coupling_size_MHz": 2.69, "highest_NQR_line_MHz": 1.35}, "Cd": {"Vzz_1e21_V_per_m2": 0.7, "asymmetry": 0.0}, "Sn": {"Vzz_1e21_V_per_m2": -1.11, "asymmetry": 0.0}, "Se": {"Vzz_1e21_V_per_m2": 23.8, "asymmetry": 0.3}}}, "structure": {"cell": {"a": 5.853, "c": 11.466}, "sites": [["Cu", "4d", 0, 0.5, 0.25], ["Cd", "2a", 0, 0, 0], ["Sn", "2b", 0, 0, 0.5], ["Se", "8i", 0.2441, 0.2441, 0.3595]], "relaxed_in": "r²SCAN", "starting_structure": "a measured one from the Crystallography Open Database"}, "ground_state": {"method": "r²SCAN", "program": "dft", "energy_above_hull_meV_per_atom": 7, "magnetic_order": "none"}, "notes_on_the_results": {"notes": ["By Löwdin's projections, Cu's d orbitals hold 9.82 electrons, and dxy + dx²−y² − (dxz + dyz)/2 − dz² is −0.03, with z along the axis of Vzz. These counts move charge from anions to cations, so they compare only between sites with like neighbours, and to about 0.03 electron. A positive imbalance makes Vzz more positive, but uneven p orbitals, which aren't counted, often outweigh it.", "At Cd, Sn and Se, a coarser mesh of k-points may change the gradient by up to a quarter, or by 0.04 × 10²¹ V/m² where it is small."]}, "run_times": {"this_property": ["r²SCAN single point with electric field gradients (8 atoms, 2,025 k-points): 26 s on 16 vCPUs (AMD EPYC).", "r²SCAN single point with electric field gradients (8 atoms, 972 k-points): 18 s on 4 vCPUs (AMD EPYC).", "r²SCAN single point (8 atoms, 432 k-points): 17 s on 4 vCPUs (AMD EPYC).", "Together these used 9.3 vCPU-minutes."]}}